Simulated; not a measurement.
{"formula": "La2Au2Bi", "space_group": "P4/mbm", "property": "electric field gradients and quadrupole couplings", "method": {"name": "r²SCAN+rVV10", "program": "dft", "known_error": "These runs use's own PAW data, which differ from the ground state's."}, "notes": ["Spin–orbit coupling is left out, which can move the gradients at and beside Au and Bi. In our tests it moved some heavy elements' by next to nothing, and Bi's in Bi₂Se₃ by over half."], "caution": "Some of these results are doubtful; see the notes after them.", "values": {"sites": {"La": {"Vzz_1e21_V_per_m2": 5.21, "asymmetry": 0.24, "isotope": "139La", "quadrupole_coupling_size_MHz": 25.9, "highest_NQR_line_MHz": 5.53}, "Au": {"Vzz_1e21_V_per_m2": -11.6, "asymmetry": 0.93, "isotope": "197Au", "quadrupole_coupling_size_MHz": 154, "highest_NQR_line_MHz": 87.4}, "Bi": {"Vzz_1e21_V_per_m2": -57.9, "asymmetry": 0.0, "Vzz_axis": "along c", "isotope": "209Bi", "quadrupole_coupling_size_MHz": 591, "highest_NQR_line_MHz": 98.5}}}, "structure": {"cell": {"a": 8.055, "c": 4.179}, "sites": [["La", "4g", 0.1747, 0.6747, 0], ["Au", "4h", 0.377, 0.877, 0.5], ["Bi", "2b", 0, 0, 0.5]], "relaxed_in": "r²SCAN+rVV10", "starting_structure": "a calculated one from the Open Quantum Materials Database"}, "ground_state": {"method": "r²SCAN+rVV10", "program": "dft", "energy_above_hull_meV_per_atom": 89, "magnetic_order": "none"}, "notes_on_the_results": {"notes": ["The gradients are for atoms at rest. Vzz is the tensor's principal value of largest size. A coupling is the size of eQVzz/h, for the isotope's tabulated quadrupole moment Q (Stone, IAEA, INDC(NDS)-0833, 2021, and for Bi arXiv:2503.19488).", "By Löwdin's projections in the DFT code, Bi's p orbital along the axis of Vzz holds 1.34 electrons, and the two across it 1.17 each on average. These counts move charge from anions to cations, so they compare only between sites with like neighbours, and to about 0.03 electron. In our tests an imbalance of under 0.2 electron followed the gradient poorly.", "The gradient at Au is less sure than the known error says. Those of linear gold(I) were 11 to 38% too small, and those of square-planar gold(III) up to 1.9 mm/s off, most of all where the measured one is near zero.", "At La and Au, a coarser mesh of k-points may change the gradient by up to a quarter, or by 0.04 × 10²¹ V/m² where it is small.", "Where the asymmetry is near 1, Vzz's sign and axis say little."]}, "run_times": {"this_property": ["r²SCAN+rVV10 single point with electric field gradients (10 atoms, 1,440 k-points): 79 s on 4 vCPUs (Intel Xeon).", "r²SCAN+rVV10 single point with electric field gradients on a coarser k-mesh as a check (10 atoms, 704 k-points): 76 s on 4 vCPUs (Intel Xeon).", "r²SCAN+rVV10 single point (10 atoms, 350 k-points): 39 s on 4 vCPUs (AMD EPYC).", "Together these used 13 vCPU-minutes."]}}